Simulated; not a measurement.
{"formula": "Mg2TiIr5B2", "space_group": "P4/mbm", "property": "surface energy and work function", "of": {"face": "(1 0 0)", "terminations": ["Mg, with Ir at 0.37 Å beneath it as cut", "B, with Ir at 0.50 Å beneath it as cut"]}, "method": {"name": "r²SCAN on a slab", "program": "dft", "known_error": "In our r²SCAN tests, work functions were 0.2 eV too low on average and up to 0.7 (37 faces of 16 crystals), and five elements' mean surface energies within 21% of measurement; compounds' are untested."}, "notes": ["The surface stress is rough: in our test on one face of a metal, it went from 0.8 to 1.9 N/m with the mesh and the thickness.", "The cut breaks 21.5 Mg–Ir (2.79 to 2.95 Å), 14.3 Ir–Ir (2.77 to 3.05 Å), 10.8 Mg–B (2.66 to 2.89 Å), 7.2 Ir–B (2.17 Å) and 7.2 Ti–Ir (2.61 Å) bonds per nm², for the two new faces together.", "The slab's two sides differ, so its energy and stress are their means, and any pair of numbers is in the order of the terminations.", "The slab is bare and stoichiometric. A learned potential (PET-OMat) chose its cut and starting positions, from which r²SCAN relaxed it, with its middle held. A reconstruction may have been missed, and no other thickness was tried.", "The values leave out spin–orbit coupling."], "values": {"mean_surface_energy_J_per_m2": 2.36, "work_function_eV": [4.51, 4.95], "mean_tensile_surface_stress_averaged_over_directions_N_per_m": 1.3, "outer_atoms_move_out_from_slab_middle_A": [{"Mg": -0.17}, {"B": -0.5}]}, "structure": {"cell": {"a": 9.458, "c": 2.947}, "sites": [["Mg", "4g", 0.1771, 0.6771, 0], ["Ti", "2a", 0, 0, 0], ["Ir", "2c", 0, 0.5, 0.5], ["Ir", "8j", 0.071, 0.2164, 0.5], ["B", "4g", 0.3763, 0.8763, 0]], "relaxed_in": "r²SCAN", "starting_structure": "a calculated one from the Materials Project", "slab": {"atoms": 40, "thickness_A": 18.9, "surface_cell": {"a": 2.95, "b": 9.46, "gamma": 90.0}}}, "ground_state": {"method": "r²SCAN", "program": "dft", "energy_above_hull_meV_per_atom": 8, "magnetic_order": "none"}, "run_times": {"this_property": ["The learned potential PET-OMat, first guess at the structure, which DFT may not use (20 atoms): 10 s on 4 vCPUs (AMD EPYC).", "The learned potential PET-OMat, screening and relaxations of candidate slabs, 3 runs (at most 112 atoms): from 45 s (1 face) to 1.9 min (9 faces) on 16 vCPUs, summing to 4.1 min.", "r²SCAN relaxation in a fixed cell, 5 runs (cell with vacuum): from 43 s (40 atoms, 39 k-points, 6 steps) to 3.6 min (60 atoms, 26 k-points, 8 steps) on 16 vCPUs (AMD EPYC), summing to 9.9 min.", "r²SCAN single point, 9 runs: from 27 s (20 atoms, 950 k-points) to 5.1 min (80 atoms, 50 k-points, cell with vacuum) on 16 vCPUs, summing to 15 min.", "Together these used 7.7 vCPU-hours.", "These runs were for 5 cuts of its faces together."]}}